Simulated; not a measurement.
{"fragment": "SiH2Cl", "formula": "SiH2Cl", "face": "Cu(111)", "about": "Part of a network of reactions for the thermal atomic layer deposition of Cu on itself. The slab was cut from the crystal at rev-vdW-DF2's lattice (a = 3.608 Å), and is 6.2 Å thick, with its lowest 50% of atoms held. In rev-vdW-DF2's tests of this slab with Cl, CO and an adatom, a finer k-mesh than the energies' moved an energy of adsorption by up to 0.02 eV (1.4%), a wider cell (where the site was the same) by 0.03 eV (2.2%), and more held layers by 0.04 eV (3.0%), where the percentages are of those energies' mean size.", "method": "Plane-wave PAW DFT. rev-vdW-DF2 made the structures and vibrations, from starts that learned potentials proposed, and r²SCAN+rVV10, optB88-vdW and RPBE are single points on those structures. optB88-vdW is close kin to rev-vdW-DF2, so their agreement shows little, and RPBE has no dispersion, so it binds large fragments too weakly. A star marks what is adsorbed. Each fragment is alone in its cell on a clean face, where a film that grows is crowded and rough. Energies are electronic, with no zero-point energy unless they say so. The slab is Cu64, with its lowest 32 atoms held, in a cell of 0.90 nm² by 22.5 Å, with a dipole correction. Its k-mesh is 2×2 shifted for structures and 4×4 shifted for energies, which are extrapolated from a Gaussian smearing of 0.2 eV. Each energy had a search for lower electronic states. rev-vdW-DF2's also tested for a magnet, and the other methods have spin only where it found one. Free molecules and solids were relaxed in rev-vdW-DF2 too, in cells and meshes of their own, and each method has one cutoff for them and the slab. Atoms count as bonded within 1.22 times the sum of their covalent radii plus 0.1 Å, and hollows of different stacking aren't told apart. Wavenumbers are with the slab held still, so by the reduced mass the stretch of a bond to one of its atoms is too low, by up to about half where that atom is much the lighter.", "search": "The learned potential PET-MAD relaxed 40 starts, which were made by docking it at random sites. It then tried 16 changes to the lowest. Another learned potential relaxed 96 more starts. DFT relaxed 5 of the proposed structures.", "known_errors": ["Against 9 binding energies of H, O and small molecules on Ru, Rh and Ir, derived from measurements, the mean absolute error was 0.33 eV (29% of the mean size) in rev-vdW-DF2, 0.49 (43%) in r²SCAN+rVV10, 0.33 (29%) in optB88-vdW and 0.29 (25%) in RPBE. In rev-vdW-DF2, all of them were too strong. RPBE's error is mostly that of NH₃ and two alkanes, which it binds too weakly or not at all. In rev-vdW-DF2, 7 differences between them of over 0.2 eV (0.61 on average) were 25% off, and 100% had the right sign. So rev-vdW-DF2 missed our pass mark (0.2 eV and 25%, with differences under 50% off and 85% right in sign). Trends between faces are barely tested. No measured case had a halogen, a precursor or a large ligand, or was on Mo or a compound.", "A random 75 early fragments were searched again, about three times as hard and from another seed. In rev-vdW-DF2 that found a state over 0.1 eV lower (3% of a mean formation energy) in 6 of them, by at most 0.8 eV. The larger ones among them had had about 50 to 65 starts on PET-MAD, where later ones have 112."], "formation_energy_eV": {"reaction": "SiH4(g) + HCl(g) → SiH2Cl* + 1.5 H2(g)", "rev-vdW-DF2": -1.37, "r²SCAN+rVV10": -1.7, "optB88-vdW": -1.34, "RPBE": -0.62, "range": "1.08 eV, 86% of their mean size (0.36 eV without RPBE)", "signs": "agree"}, "in_rev-vdW-DF2": {"bonded": "Si to 3 Cu; H to 1 Cu", "bonds_to_the_slab_Å": {"Si1–Cu(s)": [2.29, 2.4, 2.82], "H3–Cu(s)": [1.74]}, "own_bonds_Å": {"Si1–H2": 1.49, "Si1–H3": 1.6, "Si1–Cl4": 2.13}, "bader_charge_e": -0.08, "bader_charges_e": {"Si1": 1.81, "H2": -0.61, "H3": -0.56, "Cl4": -0.72}, "work_function_eV": {"clean": 5.02, "with_it": 5.03}, "d_band_centre_of_the_bonded_atoms_when_clean_eV": -2.44, "largest_move_of_a_slab_atom_Å": 0.1, "wavenumbers_cm-1": "33 55 75 163 256 400 447 642 724 1075 1565 2126", "poses_and_their_eV_above_it_on_the_structures_mesh": [["Si to 3 Cu; H to 1 Cu", 0.0], ["Si to 3 Cu", 0.04], ["Si to 3 Cu; H to 1 Cu (×2)", 0.09]], "structure_Å": "Si1 0.00 0.00 1.98; H2 -0.95 0.20 3.11; H3 0.59 1.48 1.82; Cl4 1.66 -0.97 2.89; Cu(s) -0.76 -0.92 0.02; Cu(s) 1.82 -0.91 0.03; Cu(s) 0.55 1.37 0.08"}, "run_times": ["a search for a fragment's poses with the learned potential PET-MAD (68 atoms): 97 s on 16 vCPUs (AMD EPYC).", "relaxations with a learned potential, and not DFT (68 atoms): 9 s on one shared H100.", "rev-vdW-DF2 relaxation of a slab, 6 runs (64 to 68 atoms): 33 to 125 s each on 16 vCPUs (AMD EPYC, Intel Xeon).", "rev-vdW-DF2 single point on a slab, with a search for lower electronic states, 3 runs (64 to 68 atoms): 61 to 420 s each on 16 vCPUs (AMD EPYC, Intel Xeon).", "r²SCAN+rVV10 single point on a slab, with a search for lower electronic states, 2 runs (64 to 68 atoms): 156 to 182 s each on 16 vCPUs (AMD EPYC, Intel Xeon).", "optB88-vdW single point on a slab, with a search for lower electronic states, 2 runs (64 to 68 atoms): 51 to 193 s each on 16 vCPUs (AMD EPYC, Intel Xeon).", "RPBE single point on a slab, with a search for lower electronic states, 2 runs (64 to 68 atoms): 42 to 75 s each on 16 vCPUs (AMD EPYC, Intel Xeon).", "rev-vdW-DF2 force constants of an adsorbate by finite differences in the DFT code (68 atoms): 396 s on 16 vCPUs (Intel Xeon)."]}